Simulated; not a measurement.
{"formula": "Cu3SbSe3", "space_group": "Pnma", "property": "point defect", "of": {"defect": "Se on Sb's site"}, "method": {"name": "HSE06 supercell at one k-point, with the atoms held where r²SCAN left them after a search in PBEsol, and corrected for its size", "program": "VASP 6.6.1, with our DFT code for the band gap and the permittivities, and pydefect 0.10.1 for the correction"}, "notes": ["Charges from +1 to −1 were calculated, in a supercell of 56 atoms whose images lie 10.5 Å apart. There, at one mean-value k-point, away from Γ, VASP relaxed twelve defect structures with PBEsol, and then, with r²SCAN, the best at each charge that the defect held. A relaxation stops, often at its first step in the second functional, once it is predicted to gain under 4 meV more in the first or 8 meV in the second, and that gain is counted. One that runs out of steps may have up to 50 meV left. The size correction (after Kumagai and Oba) uses a static permittivity of 12.2 to 18.9 by axis.", "Only the nearest neighbours are listed, so longer bonds may be left out.", "The remaining notes are on the crystal's structure and ground state.", "r²SCAN puts Cu's and Ag's filled d levels too high, so such a compound's gap is typically 0.6 to 1.1 eV too narrow, and can close."], "structure": {"cell": {"a": 8.017, "b": 10.604, "c": 6.829}, "sites": [["Cu", "4c", 0.209, 0.25, 0.0532], ["Cu", "8d", 0.1034, 0.0508, 0.2269], ["Sb", "4c", 0.2472, 0.25, 0.6165], ["Se", "4c", 0.0089, 0.25, 0.3555], ["Se", "8d", 0.1576, 0.0598, 0.8449]], "relaxed_in": "r²SCAN", "starting_structure": "a measured one from the Crystallography Open Database"}, "values": {"host_band_gap_eV": 1.32, "stable_charges": [1, -1], "transition_levels": [{"charges": "+1/-1", "above_valence_band_eV": 0.22, "below_conduction_band_eV": 1.1}]}, "ground_state": {"method": "r²SCAN", "program": "our DFT code", "energy_above_hull_meV_per_atom": 31, "magnetic_order": "none"}, "notes_on_the_results": {"notes": ["VASP then ran HSE06 on two of the defect's structures and on the perfect cell, with the atoms held. Those are the states that were stable in r²SCAN or might become so, and the hybrid hasn't tested any other charge. The valence-band top is the perfect cell's highest level, moved by r²SCAN's step from its k-point to the true top, and the gap of 1.3 eV is HSE06's by our DFT code. These values leave out spin–orbit coupling, which narrows the ground state's gap by 0.03 eV.", "As the Fermi level rises through the gap, the defect's charge goes from +1 to −1. (+1/−1) lies 0.22 eV above the valence-band top and 1.10 eV below the conduction-band bottom. It takes more than one electron at once (negative U), and there the charge 0 lies 0.19 eV higher by a hydrogen-like estimate.", "Counting from the valence-band top, the study from r²SCAN's energies, in the same gap, has (+1/−1) at 0.35 eV.", "At a charge of +1, it has 3 Se at 2.45 to 2.58 Å and 1 Cu at 3.04 Å, where Sb had 3 Se at 2.61 to 2.65 Å and 1 Cu at 3.00 Å, and lies 0.3 Å off the site. At a charge of −1, it has 3 Se at 2.53 to 2.66 Å and 1 Cu at 2.66 Å, where Sb had 3 Se at 2.61 to 2.65 Å and 1 Cu at 3.00 Å, and lies 1.1 Å off the site."], "on_the_method": {"known_error": "This sort of defect wasn't checked systematically, but donors' levels deeper than 0.1 eV were 0.3 eV from measured ones on average, and anion vacancies' 0.5 eV."}}, "run_times": {"this_property": ["Our DFT code, HSE06 single point with band energies (28 atoms, 36 k-points, bands at 4 k-points): 9.9 min on 32 vCPUs (AMD EPYC).", "Our DFT code, r²SCAN single point with band energies (28 atoms, 54 k-points, bands at 4 k-points): 16 s on 16 vCPUs (AMD EPYC).", "Our DFT code, r²SCAN DFPT Γ-point phonons, permittivity and Born charges with their ground state (28 atoms, 54 k-points, further k-points of its own for the field's response): 7.7 min on 16 vCPUs (AMD EPYC).", "pydefect, finite-size charge corrections, 13 runs: 2 to 4 s each on 4 vCPUs (Intel Xeon), summing to 32 s.", "Its runs, timed or not, include those on the perfect crystal, and the semilocal search for the defect's structures."]}}